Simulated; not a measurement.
{"formula": "Ag5(AsO4)Se", "space_group": "P4/nmm", "property": "electric field gradients and quadrupole couplings", "method": {"name": "r²SCAN", "program": "dft", "known_error": "In our tests on 74 crystals, 83 quadrupole couplings of various elements lay typically 10% from the measured ones, and within 25% four times in five, though small ones can be far off."}, "notes": ["The gradients are for atoms at rest. Vzz is the tensor's principal value of largest size. A coupling is the size of eQVzz/h, for the isotope's tabulated quadrupole moment Q (Stone, IAEA, INDC(NDS)-0833, 2021). A site's number counts its element's sites in the structure's order.", "The remaining notes are on the crystal's structure and ground state.", "r²SCAN puts Cu's and Ag's filled d levels too high, so such a compound's gap is typically 0.8 to 1.5 eV too narrow, and can close."], "values": {"sites": {"Ag1": {"Vzz_1e21_V_per_m2": 4.43, "asymmetry": 0.0}, "Ag2": {"Vzz_1e21_V_per_m2": 10.2, "asymmetry": 0.66}, "As": {"Vzz_1e21_V_per_m2": -0.38, "asymmetry": 0.0, "Vzz_axis": "along c", "isotope": "75As", "quadrupole_coupling_size_MHz": 2.84, "highest_NQR_line_MHz": 1.42}, "O": {"Vzz_1e21_V_per_m2": 10.9, "asymmetry": 0.11, "isotope": "17O", "quadrupole_coupling_size_MHz": 6.74, "highest_NQR_line_MHz": 2.02}, "Se": {"Vzz_1e21_V_per_m2": 7.55, "asymmetry": 0.0}}}, "structure": {"origin_choice": 2, "cell": {"a": 7.018, "c": 7.299}, "sites": [["Ag", "2c", 0.25, 0.25, 0.0299], ["Ag", "8j", 0.0346, 0.0346, 0.3056], ["As", "2a", 0.75, 0.25, 0], ["O", "8i", 0.25, 0.5525, 0.8654], ["Se", "2c", 0.25, 0.25, 0.5016]], "relaxed_in": "r²SCAN", "starting_structure": "a guess, made by putting other elements into another crystal's structure, and relaxing or resizing it with learned potentials"}, "ground_state": {"method": "r²SCAN", "program": "dft", "energy_above_hull_meV_per_atom": 0, "magnetic_order": "none"}, "notes_on_the_results": {"notes": ["By Löwdin's projections, As's p orbital along the axis of Vzz holds 0.69 electrons, and the two across it 0.69 each on average. These counts move charge from anions to cations, so they compare only between sites with like neighbours, and to about 0.03 electron. In our tests an imbalance of under 0.2 electron followed the gradient poorly."]}, "run_times": {"this_property": ["r²SCAN single point with electric field gradients (22 atoms, 108 k-points): 25 s on 4 vCPUs (AMD EPYC).", "r²SCAN single point (22 atoms, 108 k-points): 34 s on 4 vCPUs (AMD EPYC).", "Together these used 3.9 vCPU-minutes."]}}